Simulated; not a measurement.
{"formula": "Cu2AlS3", "space_group": "Imm2", "property": "relaxed structure and formation energy", "method": {"name": "r²SCAN", "program": "dft", "known_error": "On compounds other than oxides and halides in our tests, it missed measured formation enthalpies by 0.06 eV per atom and volumes by 1.6% on average. Its competing phases and elements may have used any of our builds. Put on one zero, their energies agreed within 0.13 meV per atom in nine of ten, but about one magnetic run in fifty ended in another state."}, "notes": ["A learned potential took the relaxation's first steps, and DFT finished it. No distortion of lower symmetry was looked for, except any that an order of spins or orbitals brings, so the crystal may be unstable against one.", "The hull is built from a list of measured and predicted phases of these elements, in the same method. Most of those were relaxed by a learned potential and then loosely by DFT, which in a few left the potential's cell as it was.", "In our tests the cohesive energies of 22 transition metals missed by 0.4 eV per atom on average, and a compound carries its elements' errors in proportion.", "The states at the Fermi level are averaged over about 0.1 eV.", "A label such as S1 counts that element's sites, in the structure's order.", "The formation energy is relative to fcc Cu, fcc Al and orthorhombic S₈."], "values": {"formation_energy_eV_per_atom": -0.746, "energy_above_hull_meV_per_atom": 4, "cohesive_energy_eV_per_atom": 4.12, "band_gap_eV": 0.0, "states_at_fermi_level_per_eV_per_atom": 0.55, "unenhanced_sommerfeld_coefficient_mJ_per_K2_per_mol_of_atoms": 1.3, "density_g_per_cm3": 3.83, "volume_Å3_per_atom": 18.1, "magnetic_order": "none", "dimensions_of_bonding": 3, "is_polar": true, "nearest_neighbours_Å": {"Al–S": 2.25, "Cu–S": 2.25}, "neighbours": {"Cu": "4 S (2 at 2.25, 1 at 2.27 and 1 at 2.34 Å) [CuS₄ tetrahedron]", "Al": "4 S (2 at 2.25 and 2 at 2.28 Å) [AlS₄ tetrahedron]", "S1": "2 Al at 2.28 Å and 2 Cu at 2.34 Å", "S2": "1 Al at 2.25 Å and 3 Cu (2 at 2.25 and 1 at 2.27 Å)"}, "shortest_distances_of_other_pairs_Å": {"Cu–Cu": 3.65, "Al–Al": 3.65, "Cu–Al": 3.68}, "lowest_mixture_of_other_formulas": [{"formula": "Cu3AlS4", "space_group": "Amm2", "share_of_atoms": 0.667, "formation_energy_eV_per_atom": -0.639, "structure_is_from": "our own calculations"}, {"formula": "CuAlS2", "space_group": "I-42d", "share_of_atoms": 0.333, "formation_energy_eV_per_atom": -0.971, "structure_is_from": "the Materials Project"}], "energy_above_that_mixture_meV_per_atom": 4}, "structure": {"cell": {"a": 3.652, "b": 11.151, "c": 5.334}, "sites": [["Cu", "4d", 0, 0.3305, 0], ["Al", "2a", 0, 0, 0.016], ["S", "2b", 0, 0.5, 0.2587], ["S", "4d", 0, 0.1669, 0.2526]], "relaxed_in": "r²SCAN", "before_relaxation": {"source": "a calculated one from the Alexandria database", "space_group": "Imm2", "cell": {"a": 3.675, "b": 11.221, "c": 5.383}, "sites": [["Cu", "4d", 0, 0.3305, 0], ["Al", "2a", 0, 0, 0.0174], ["S", "2b", 0, 0.5, 0.2602], ["S", "4d", 0, 0.1671, 0.2528]]}}, "notes_on_the_results": {"notes": ["Through its 4 S, Cu shares corners with 7 Cu (Cu–S–Cu 108 to 110°) and 5 Al. Through its 4 S, Al shares corners with 10 Cu and 2 Al (Al–S–Al 106°).", "Another structure of this formula, one from Alexandria in space group Cc, lies 1 meV per atom below the crystal, which counts as a tie, and has nearly the same volume.", "No lower state came from starting with parallel or opposed spins. The first, coarse run had moments, which died in the relaxation."]}, "run_times": {"relaxation_and_ground_state": ["The learned potential PET-MAD, first guess at the structure, which DFT may not use (6 atoms): 12 s on 4 vCPUs (AMD EPYC).", "r²SCAN single point, 11 runs: from 9 s (6 atoms, 320 k-points, light settings) to 26 s (12 atoms, 160 k-points, spin-polarised, light settings) on 4 vCPUs (AMD EPYC), summing to 3.3 min.", "r²SCAN single point, 2 runs (12 atoms, spin-polarised, light settings): 11 s (200 k-points) and 13 s (216 k-points) on 16 vCPUs (AMD EPYC).", "r²SCAN relaxation, 2 runs (6 atoms, 360 k-points, spin-polarised, 5 steps): 14 to 15 s each on 16 vCPUs (AMD EPYC).", "r²SCAN single point with band energies (6 atoms, 432 k-points, bands at 327 k-points): 10 s on 16 vCPUs (AMD EPYC).", "Together these used 31 vCPU-minutes."]}}